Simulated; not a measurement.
{"material": "amorphous Ta₀.₉Zn₀.₁O₂.₃₅ on 4H-SiC", "family": "amorphous insulators on GaN and silicon carbide", "design": {"channel": "4H-SiC", "host": "Ta", "guest": "Zn", "share": 0.1, "nitrogen": 0}, "what": "one periodic stack of amorphous Ta₀.₉Zn₀.₁O₂.₃₅ and 4H-SiC(0001), with two interfaces", "formula": "Ta26Zn3C120H24O80Si120", "method": "Quenched from the melt with the learned potential PET-MAD, and partly relaxed in r²SCAN with the channel's inner planes held. The barriers use this stack's line-up, HSE06 edges for the channel, and dielectric-dependent PBE0 edges for the vibrating glass. The channel is two mirrored halves, whose backs are capped with hydrogen and face each other across a gap.", "check_against_measurements": {"summary": "Barriers for holes were compared with 18 photoemission values from three groups, mostly of simple oxides on GaN. A change of insulator within one group's values was 0.63 eV off, against 1.03 eV for predicting no change, but among the metal oxides alone it was hardly better than predicting no change. Barriers for electrons failed the same check (1.6 eV off, no better than no change), and oxynitrides, the interface's own dipole and the other properties are unchecked.", "properties": {"barrier for holes": {"bar": "missed, with an error in a change of 0.63 eV, where 0.5 was allowed and predicting no change gives 1.03", "least_change_taken_as_resolved": "0.65 eV"}}, "failed": {"barrier for electrons": "an error in a change of 1.63 eV, against a bar of 0.50 and 1.60 for predicting no change"}}, "known_limit": "Against 12 measured cases on GaN and SiC, ten of this method's conduction edges were within about 0.8 eV, as often high as low. MgO's was about 3 eV too low, and that of an oxide of Al and Ti 1.5 eV too high. So a change in the barrier for electrons between insulators was no better than predicting none.", "caveats": ["By our own rule, a cell is partly crystallised if its cations' strongest Bragg peak is over half a perfect crystal's. Glassy ones have 0.15 to 0.4 of it, and some lie between.", "The hybrid's gaps of these glasses can miss those of real films by about 2 eV either way. Silica's is 9.9 eV against a measured 8.9 (Afanas'ev and Stesmans, 2000), and MgO's barriers on GaN are 2.3 eV for holes and 0.1 for electrons, against a measured 1.2 and 2.8 (Supardan and colleagues, 2019)."], "quench_ps": 14.1, "partly_crystallised": false, "strongest_bragg_peak_of_the_cations": 0.307, "barriers_ev": {"electrons": 0.301, "holes": 2.055}, "r2scan_gap_at_one_k_point_ev": 2.356, "largest_force_left_ev_angstrom": 0.208, "structure_from_learned_potential": {"lattice_angstrom": [[9.228, 5.328, 0.0], [-9.228, 5.328, 0.0], [0.0, 0.0, 45.718]], "sites_fractional": [["Si", 0.9979, 0.5003, 0.5997], ["Si", 0.1662, 0.8363, 0.6008], ["Si", 0.998, 0.0026, 0.5986], ["Si", 0.1668, 0.3363, 0.5995], ["Si", 0.3302, 0.6657, 0.5991], ["Si", 0.3365, 0.1722, 0.6008], ["Si", 0.5017, 0.5045, 0.598], ["Si", 0.6658, 0.8366, 0.5994], ["Si", 0.4999, 0.0028, 0.5993], ["Si", 0.6642, 0.3369, 0.6002], ["Si", 0.8342, 0.6742, 0.5994], ["Si", 0.8265, 0.1643, 0.6011], ["C", 0.1644, 0.6673, 0.5859], ["C", 0.3335, 0.0042, 0.5867], ["C", 0.1683, 0.1696, 0.5869], ["C", 0.3333, 0.5017, 0.5854], ["C", 0.4977, 0.8338, 0.5861], ["C", 0.4996, 0.3364, 0.5853], ["C", 0.6665, 0.6708, 0.5853], ["C", 0.8311, 0.0022, 0.5852], ["C", 0.6652, 0.1705, 0.5861], ["C", 0.8327, 0.5035, 0.5871], ["C", 0.0016, 0.8371, 0.5854], ["C", 0.9965, 0.332, 0.5867], ["Si", 0.1661, 0.6668, 0.5446], ["Si", 0.3333, 0.001, 0.545], ["Si", 0.1673, 0.1672, 0.5448], ["Si", 0.3332, 0.5003, 0.5442], ["Si", 0.4996, 0.8333, 0.5445], ["Si", 0.4997, 0.3333, 0.5443], ["Si", 0.6668, 0.6677, 0.5442], ["Si", 0.8327, 0.0005, 0.5444], ["Si", 0.6665, 0.1675, 0.5447], ["Si", 0.8333, 0.5006, 0.5449], ["Si", 0.0004, 0.8338, 0.5445], ["Si", 0.9989, 0.3326, 0.5449], ["C", 0.1667, 0.5, 0.5307], ["C", 0.3333, 0.8333, 0.5307], ["C", 0.1667, 1.0, 0.5307], ["C", 0.3333, 0.3333, 0.5307], ["C", 0.5, 0.6667, 0.5307], ["C", 0.5, 0.1667, 0.5307], ["C", 0.6667, 0.5, 0.5307], ["C", 0.8333, 0.8333, 0.5307], ["C", 0.6667, 1.0, 0.5307], ["C", 0.8333, 0.3333, 0.5307], ["C", 0.0, 0.6667, 0.5307], ["C", 0.0, 0.1667, 0.5307], ["Si", 0.1667, 0.5, 0.4893], ["Si", 0.3333, 0.8333, 0.4893], ["Si", 0.1667, 1.0, 0.4893], ["Si", 0.3333, 0.3333, 0.4893], ["Si", 0.5, 0.6667, 0.4893], ["Si", 0.5, 0.1667, 0.4893], ["Si", 0.6667, 0.5, 0.4893], ["Si", 0.8333, 0.8333, 0.4893], ["Si", 0.6667, 1.0, 0.4893], ["Si", 0.8333, 0.3333, 0.4893], ["Si", 0.0, 0.6667, 0.4893], ["Si", 0.0, 0.1667, 0.4893], ["C", 0.1667, 0.6667, 0.4755], ["C", 0.3333, 0.0, 0.4755], ["C", 0.1667, 0.1667, 0.4755], ["C", 0.3333, 0.5, 0.4755], ["C", 0.5, 0.8333, 0.4755], ["C", 0.5, 0.3333, 0.4755], ["C", 0.6667, 0.6667, 0.4755], ["C", 0.8333, 0.0, 0.4755], ["C", 0.6667, 0.1667, 0.4755], ["C", 0.8333, 0.5, 0.4755], ["C", 0.0, 0.8333, 0.4755], ["C", 0.0, 0.3333, 0.4755], ["Si", 0.1667, 0.6667, 0.4342], ["Si", 0.3333, 0.0, 0.4342], ["Si", 0.1667, 0.1667, 0.4342], ["Si", 0.3333, 0.5, 0.4342], ["Si", 0.5, 0.8333, 0.4342], ["Si", 0.5, 0.3333, 0.4342], ["Si", 0.6667, 0.6667, 0.4342], ["Si", 0.8333, 0.0, 0.4342], ["Si", 0.6667, 0.1667, 0.4342], ["Si", 0.8333, 0.5, 0.4342], ["Si", 0.0, 0.8333, 0.4342], ["Si", 0.0, 0.3333, 0.4342], ["C", 1.0, 0.5, 0.4206], ["C", 0.1667, 0.8333, 0.4206], ["C", 0.0, 0.0, 0.4206], ["C", 0.1667, 0.3333, 0.4206], ["C", 0.3333, 0.6667, 0.4206], ["C", 0.3333, 0.1667, 0.4206], ["C", 0.5, 0.5, 0.4206], ["C", 0.6667, 0.8333, 0.4206], ["C", 0.5, 1.0, 0.4206], ["C", 0.6667, 0.3333, 0.4206], ["C", 0.8333, 0.6667, 0.4206], ["C", 0.8333, 0.1667, 0.4206], ["Si", 1.0, 0.5, 0.3791], ["Si", 0.1667, 0.8333, 0.3791], ["Si", 0.0, 0.0, 0.3791], ["Si", 0.1667, 0.3333, 0.3791], ["Si", 0.3333, 0.6667, 0.3791], ["Si", 0.3333, 0.1667, 0.3791], ["Si", 0.5, 0.5, 0.3791], ["Si", 0.6667, 0.8333, 0.3791], ["Si", 0.5, 1.0, 0.3791], ["Si", 0.6667, 0.3333, 0.3791], ["Si", 0.8333, 0.6667, 0.3791], ["Si", 0.8333, 0.1667, 0.3791], ["C", 0.1667, 0.6667, 0.3653], ["C", 0.3333, 0.0, 0.3653], ["C", 0.1667, 0.1667, 0.3653], ["C", 0.3333, 0.5, 0.3653], ["C", 0.5, 0.8333, 0.3653], ["C", 0.5, 0.3333, 0.3653], ["C", 0.6667, 0.6667, 0.3653], ["C", 0.8333, 0.0, 0.3653], ["C", 0.6667, 0.1667, 0.3653], ["C", 0.8333, 0.5, 0.3653], ["C", 0.0, 0.8333, 0.3653], ["C", 0.0, 0.3333, 0.3653], ["H", 0.1667, 0.6667, 0.3419], ["H", 0.3333, 0.0, 0.3419], ["H", 0.1667, 0.1667, 0.3419], ["H", 0.3333, 0.5, 0.3419], ["H", 0.5, 0.8333, 0.3419], ["H", 0.5, 0.3333, 0.3419], ["H", 0.6667, 0.6667, 0.3419], ["H", 0.8333, 0.0, 0.3419], ["H", 0.6667, 0.1667, 0.3419], ["H", 0.8333, 0.5, 0.3419], ["H", 0.0, 0.8333, 0.3419], ["H", 0.0, 0.3333, 0.3419], ["Si", 0.0022, 0.5066, 0.998], ["Si", 0.1681, 0.8324, 0.9998], ["Si", 0.0059, 0.0007, 0.0014], ["Si", 0.1663, 0.332, 0.9997], ["Si", 0.3289, 0.664, 0.9997], ["Si", 0.3343, 0.1657, 0.0015], ["Si", 0.4977, 0.4969, 0.0026], ["Si", 0.6642, 0.8334, 0.0009], ["Si", 0.5, 0.0024, 0.0004], ["Si", 0.6675, 0.3315, 0.9995], ["Si", 0.8267, 0.6722, 0.9965], ["Si", 0.8372, 0.1652, 0.0004], ["C", 0.1662, 0.6676, 0.0139], ["C", 0.3317, 0.9984, 0.0145], ["C", 0.1688, 0.169, 0.0147], ["C", 0.3303, 0.499, 0.0142], ["C", 0.4965, 0.8327, 0.0133], ["C", 0.5016, 0.3309, 0.0145], ["C", 0.6643, 0.6667, 0.0142], ["C", 0.8359, 0.9987, 0.0141], ["C", 0.6702, 0.1667, 0.0138], ["C", 0.8328, 0.5042, 0.011], ["C", 0.9994, 0.8306, 0.0128], ["C", 0.0011, 0.3372, 0.0126], ["Si", 0.1666, 0.6669, 0.055], ["Si", 0.3327, 0.9993, 0.0553], ["Si", 0.1671, 0.1675, 0.0555], ["Si", 0.3323, 0.4999, 0.0552], ["Si", 0.499, 0.833, 0.0548], ["Si", 0.5005, 0.3326, 0.0554], ["Si", 0.6669, 0.6668, 0.0551], ["Si", 0.8338, 0.9997, 0.0552], ["Si", 0.6675, 0.1668, 0.055], ["Si", 0.8334, 0.5014, 0.0538], ["Si", 0.9995, 0.8321, 0.0546], ["Si", 0.0003, 0.3346, 0.0545], ["C", 0.1667, 0.5, 0.0687], ["C", 0.3333, 0.8333, 0.0687], ["C", 0.1667, 1.0, 0.0687], ["C", 0.3333, 0.3333, 0.0687], ["C", 0.5, 0.6667, 0.0687], ["C", 0.5, 0.1667, 0.0687], ["C", 0.6667, 0.5, 0.0687], ["C", 0.8333, 0.8333, 0.0687], ["C", 0.6667, 1.0, 0.0687], ["C", 0.8333, 0.3333, 0.0687], ["C", 0.0, 0.6667, 0.0687], ["C", 0.0, 0.1667, 0.0687], ["Si", 0.1667, 0.5, 0.1101], ["Si", 0.3333, 0.8333, 0.1101], ["Si", 0.1667, 1.0, 0.1101], ["Si", 0.3333, 0.3333, 0.1101], ["Si", 0.5, 0.6667, 0.1101], ["Si", 0.5, 0.1667, 0.1101], ["Si", 0.6667, 0.5, 0.1101], ["Si", 0.8333, 0.8333, 0.1101], ["Si", 0.6667, 1.0, 0.1101], ["Si", 0.8333, 0.3333, 0.1101], ["Si", 0.0, 0.6667, 0.1101], ["Si", 0.0, 0.1667, 0.1101], ["C", 0.1667, 0.6667, 0.1239], ["C", 0.3333, 0.0, 0.1239], ["C", 0.1667, 0.1667, 0.1239], ["C", 0.3333, 0.5, 0.1239], ["C", 0.5, 0.8333, 0.1239], ["C", 0.5, 0.3333, 0.1239], ["C", 0.6667, 0.6667, 0.1239], ["C", 0.8333, 0.0, 0.1239], ["C", 0.6667, 0.1667, 0.1239], ["C", 0.8333, 0.5, 0.1239], ["C", 0.0, 0.8333, 0.1239], ["C", 0.0, 0.3333, 0.1239], ["Si", 0.1667, 0.6667, 0.1652], ["Si", 0.3333, 0.0, 0.1652], ["Si", 0.1667, 0.1667, 0.1652], ["Si", 0.3333, 0.5, 0.1652], ["Si", 0.5, 0.8333, 0.1652], ["Si", 0.5, 0.3333, 0.1652], ["Si", 0.6667, 0.6667, 0.1652], ["Si", 0.8333, 0.0, 0.1652], ["Si", 0.6667, 0.1667, 0.1652], ["Si", 0.8333, 0.5, 0.1652], ["Si", 0.0, 0.8333, 0.1652], ["Si", 0.0, 0.3333, 0.1652], ["C", 1.0, 0.5, 0.1789], ["C", 0.1667, 0.8333, 0.1789], ["C", 0.0, 0.0, 0.1789], ["C", 0.1667, 0.3333, 0.1789], ["C", 0.3333, 0.6667, 0.1789], ["C", 0.3333, 0.1667, 0.1789], ["C", 0.5, 0.5, 0.1789], ["C", 0.6667, 0.8333, 0.1789], ["C", 0.5, 1.0, 0.1789], ["C", 0.6667, 0.3333, 0.1789], ["C", 0.8333, 0.6667, 0.1789], ["C", 0.8333, 0.1667, 0.1789], ["Si", 1.0, 0.5, 0.2203], ["Si", 0.1667, 0.8333, 0.2203], ["Si", 0.0, 0.0, 0.2203], ["Si", 0.1667, 0.3333, 0.2203], ["Si", 0.3333, 0.6667, 0.2203], ["Si", 0.3333, 0.1667, 0.2203], ["Si", 0.5, 0.5, 0.2203], ["Si", 0.6667, 0.8333, 0.2203], ["Si", 0.5, 1.0, 0.2203], ["Si", 0.6667, 0.3333, 0.2203], ["Si", 0.8333, 0.6667, 0.2203], ["Si", 0.8333, 0.1667, 0.2203], ["C", 0.1667, 0.6667, 0.2341], ["C", 0.3333, 0.0, 0.2341], ["C", 0.1667, 0.1667, 0.2341], ["C", 0.3333, 0.5, 0.2341], ["C", 0.5, 0.8333, 0.2341], ["C", 0.5, 0.3333, 0.2341], ["C", 0.6667, 0.6667, 0.2341], ["C", 0.8333, 0.0, 0.2341], ["C", 0.6667, 0.1667, 0.2341], ["C", 0.8333, 0.5, 0.2341], ["C", 0.0, 0.8333, 0.2341], ["C", 0.0, 0.3333, 0.2341], ["H", 0.1667, 0.6667, 0.2575], ["H", 0.3333, 0.0, 0.2575], ["H", 0.1667, 0.1667, 0.2575], ["H", 0.3333, 0.5, 0.2575], ["H", 0.5, 0.8333, 0.2575], ["H", 0.5, 0.3333, 0.2575], ["H", 0.6667, 0.6667, 0.2575], ["H", 0.8333, 0.0, 0.2575], ["H", 0.6667, 0.1667, 0.2575], ["H", 0.8333, 0.5, 0.2575], ["H", 0.0, 0.8333, 0.2575], ["H", 0.0, 0.3333, 0.2575], ["O", 0.822, 0.0346, 0.7861], ["O", 0.1161, 0.377, 0.6921], ["Ta", 0.3513, 0.4788, 0.9381], ["Ta", 0.7453, 0.5828, 0.7161], ["O", 0.3595, 0.5874, 0.7309], ["Ta", 0.5627, 0.4423, 0.884], ["O", 0.4795, 0.4797, 0.9677], ["O", 0.1081, 0.8378, 0.909], ["O", 0.0546, 0.9846, 0.7599], ["O", 0.6929, 0.508, 0.8516], ["O", 0.2488, 0.9005, 0.7155], ["Ta", 0.4666, 0.5677, 0.7701], ["O", 0.4732, 0.8673, 0.685], ["O", 0.7975, 0.144, 0.6363], ["O", 0.8695, 0.9486, 0.9229], ["O", 0.5549, 0.0696, 0.8647], ["O", 0.504, 0.9949, 0.6351], ["O", 0.3803, 0.3821, 0.688], ["O", 0.831, 0.6976, 0.6345], ["Ta", 0.3759, 0.6169, 0.8401], ["O", 0.084, 0.0017, 0.8561], ["O", 0.504, 0.2208, 0.7454], ["O", 0.6917, 0.6073, 0.906], ["O", 0.9354, 0.7273, 0.7311], ["O", 0.8614, 0.1572, 0.965], ["Ta", 0.2346, 0.3331, 0.7173], ["O", 0.3157, 0.651, 0.6353], ["Ta", 0.0978, 0.9307, 0.72], ["Ta", 0.6158, 0.9663, 0.7739], ["Zn", 0.4293, 0.2736, 0.778], ["O", 0.7824, 0.9637, 0.6837], ["O", 0.3312, 0.1522, 0.9657], ["O", 0.6729, 0.8461, 0.6356], ["Ta", 0.5226, 0.9065, 0.8897], ["O", 0.1748, 0.8333, 0.9627], ["O", 0.6319, 0.3947, 0.694], ["O", 0.6131, 0.3192, 0.9043], ["Ta", 0.1537, 0.497, 0.6588], ["Ta", 0.058, 0.4144, 0.8814], ["O", 0.2034, 0.5025, 0.9169], ["O", 0.1821, 0.1383, 0.7131], ["O", 0.1741, 0.3578, 0.6351], ["Zn", 0.9803, 0.5933, 0.7586], ["O", 0.6536, 0.8485, 0.8954], ["Ta", 0.1086, 0.8415, 0.8665], ["Ta", 0.1648, 0.6593, 0.9325], ["O", 0.4049, 0.2415, 0.86], ["O", 0.6492, 0.3449, 0.6359], ["Ta", 0.8251, 0.471, 0.8319], ["O", 0.1706, 0.8381, 0.6358], ["Ta", 0.4797, 0.115, 0.8323], ["O", 0.5867, 0.7762, 0.7785], ["O", 0.6644, 0.8372, 0.9657], ["O", 0.0532, 0.2553, 0.7459], ["Ta", 0.8446, 0.8517, 0.6597], ["Ta", 0.6502, 0.009, 0.6658], ["Ta", 0.2187, 0.1924, 0.8435], ["O", 0.1448, 0.131, 0.9174], ["Zn", 0.3182, 0.8394, 0.6576], ["O", 0.2035, 0.5733, 0.8577], ["Ta", 0.9801, 0.1365, 0.9361], ["O", 0.4969, 0.6585, 0.9274], ["O", 0.158, 0.3049, 0.8636], ["O", 0.5164, 0.0034, 0.8032], ["O", 0.8893, 0.5323, 0.7952], ["O", 0.3301, 0.1413, 0.8108], ["O", 0.4775, 0.8938, 0.7442], ["O", 0.9817, 0.9977, 0.634], ["O", 0.3325, 0.3629, 0.7545], ["O", 0.359, 0.1986, 0.6375], ["O", 0.1742, 0.673, 0.7498], ["Ta", 0.6661, 0.2526, 0.7262], ["O", 0.3689, 0.0673, 0.9168], ["O", 0.8158, 0.4468, 0.7337], ["O", 0.1297, 0.2124, 0.8079], ["O", 0.0029, 0.4907, 0.6365], ["O", 0.343, 0.7953, 0.9104], ["O", 0.9119, 0.3797, 0.8538], ["O", 0.7246, 0.6825, 0.6858], ["O", 0.1675, 0.3223, 0.9631], ["O", 0.6383, 0.0719, 0.9165], ["O", 0.3039, 0.6424, 0.964], ["O", 0.7179, 0.1483, 0.7515], ["O", 0.2045, 0.6539, 0.6862], ["Ta", 0.3173, 0.7412, 0.7225], ["Ta", 0.7064, 0.7596, 0.9312], ["O", 0.9605, 0.2491, 0.9068], ["O", 0.0056, 0.8912, 0.6842], ["O", 0.4552, 0.5235, 0.8595], ["O", 0.6231, 0.5871, 0.7425], ["Ta", 0.1965, 0.0114, 0.9371], ["Ta", 0.0149, 0.1235, 0.7747], ["Ta", 0.5025, 0.3619, 0.659], ["O", 0.2837, 0.9167, 0.8494], ["O", 0.6602, 0.3153, 0.9639], ["O", 0.5092, 0.5049, 0.6345], ["O", 0.4826, 0.808, 0.8506], ["O", 0.0235, 0.536, 0.9624], ["Ta", 0.5579, 0.1696, 0.9342], ["O", 0.5001, 0.0223, 0.9655], ["O", 0.6621, 0.1575, 0.6907], ["O", 0.8074, 0.6958, 0.9615], ["O", 0.9784, 0.6732, 0.8484], ["O", 0.5238, 0.4719, 0.7948], ["O", 0.3368, 0.5747, 0.8003], ["O", 0.65, 0.2839, 0.822], ["O", 0.0277, 0.5606, 0.9022], ["O", 0.3932, 0.3809, 0.9106], ["O", 0.0379, 0.015, 0.966]]}, "structure_after_r2scan": {"lattice_angstrom": [[9.228, 5.328, 0.0], [-9.228, 5.328, 0.0], [0.0, 0.0, 45.718]], "sites_fractional": [["Si", 0.9984, 0.4987, 0.5996], ["Si", 0.1664, 0.8343, 0.6007], ["Si", 0.9977, 0.9999, 0.5987], ["Si", 0.1662, 0.3343, 0.5994], ["Si", 0.3303, 0.6637, 0.5989], ["Si", 0.3361, 0.1695, 0.6004], ["Si", 0.5012, 0.5018, 0.5979], ["Si", 0.6657, 0.834, 0.5992], ["Si", 0.4996, 0.0003, 0.5992], ["Si", 0.6645, 0.3349, 0.5998], ["Si", 0.8344, 0.6719, 0.599], ["Si", 0.8262, 0.1619, 0.6009], ["C", 0.1646, 0.6656, 0.5859], ["C", 0.3336, 0.0021, 0.5865], ["C", 0.1675, 0.1675, 0.587], ["C", 0.3334, 0.4997, 0.5854], ["C", 0.4978, 0.8318, 0.5861], ["C", 0.4995, 0.3344, 0.5851], ["C", 0.6661, 0.6682, 0.5853], ["C", 0.8313, 0.0003, 0.5853], ["C", 0.665, 0.1684, 0.586], ["C", 0.8331, 0.5017, 0.587], ["C", 0.0017, 0.8354, 0.5853], ["C", 0.9962, 0.3302, 0.5867], ["Si", 0.166, 0.6665, 0.5446], ["Si", 0.3334, 0.0007, 0.5449], ["Si", 0.1671, 0.1668, 0.5448], ["Si", 0.3334, 0.5, 0.5442], ["Si", 0.4995, 0.8328, 0.5445], ["Si", 0.4997, 0.333, 0.5442], ["Si", 0.6666, 0.6672, 0.5442], ["Si", 0.8327, 0.0001, 0.5444], ["Si", 0.6664, 0.1671, 0.5447], ["Si", 0.8335, 0.5003, 0.5448], ["Si", 0.0006, 0.8336, 0.5444], ["Si", 0.9988, 0.3322, 0.5449], ["C", 0.1667, 0.5, 0.5307], ["C", 0.3333, 0.8333, 0.5307], ["C", 0.1667, 1.0, 0.5307], ["C", 0.3333, 0.3333, 0.5307], ["C", 0.5, 0.6667, 0.5307], ["C", 0.5, 0.1667, 0.5307], ["C", 0.6667, 0.5, 0.5307], ["C", 0.8333, 0.8333, 0.5307], ["C", 0.6667, 1.0, 0.5307], ["C", 0.8333, 0.3333, 0.5307], ["C", 0.0, 0.6667, 0.5307], ["C", 0.0, 0.1667, 0.5307], ["Si", 0.1667, 0.5, 0.4893], ["Si", 0.3333, 0.8333, 0.4893], ["Si", 0.1667, 1.0, 0.4893], ["Si", 0.3333, 0.3333, 0.4893], ["Si", 0.5, 0.6667, 0.4893], ["Si", 0.5, 0.1667, 0.4893], ["Si", 0.6667, 0.5, 0.4893], ["Si", 0.8333, 0.8333, 0.4893], ["Si", 0.6667, 1.0, 0.4893], ["Si", 0.8333, 0.3333, 0.4893], ["Si", 0.0, 0.6667, 0.4893], ["Si", 0.0, 0.1667, 0.4893], ["C", 0.1667, 0.6667, 0.4755], ["C", 0.3333, 0.0, 0.4755], ["C", 0.1667, 0.1667, 0.4755], ["C", 0.3333, 0.5, 0.4755], ["C", 0.5, 0.8333, 0.4755], ["C", 0.5, 0.3333, 0.4755], ["C", 0.6667, 0.6667, 0.4755], ["C", 0.8333, 0.0, 0.4755], ["C", 0.6667, 0.1667, 0.4755], ["C", 0.8333, 0.5, 0.4755], ["C", 0.0, 0.8333, 0.4755], ["C", 0.0, 0.3333, 0.4755], ["Si", 0.1667, 0.6667, 0.4342], ["Si", 0.3333, 0.0, 0.4342], ["Si", 0.1667, 0.1667, 0.4342], ["Si", 0.3333, 0.5, 0.4342], ["Si", 0.5, 0.8333, 0.4342], ["Si", 0.5, 0.3333, 0.4342], ["Si", 0.6667, 0.6667, 0.4342], ["Si", 0.8333, 0.0, 0.4342], ["Si", 0.6667, 0.1667, 0.4342], ["Si", 0.8333, 0.5, 0.4342], ["Si", 0.0, 0.8333, 0.4342], ["Si", 0.0, 0.3333, 0.4342], ["C", 1.0, 0.5, 0.4206], ["C", 0.1667, 0.8333, 0.4206], ["C", 0.0, 0.0, 0.4206], ["C", 0.1667, 0.3333, 0.4206], ["C", 0.3333, 0.6667, 0.4206], ["C", 0.3333, 0.1667, 0.4206], ["C", 0.5, 0.5, 0.4206], ["C", 0.6667, 0.8333, 0.4206], ["C", 0.5, 1.0, 0.4206], ["C", 0.6667, 0.3333, 0.4206], ["C", 0.8333, 0.6667, 0.4206], ["C", 0.8333, 0.1667, 0.4206], ["Si", 1.0, 0.5, 0.3791], ["Si", 0.1667, 0.8333, 0.3791], ["Si", 0.0, 0.0, 0.3791], ["Si", 0.1667, 0.3333, 0.3791], ["Si", 0.3333, 0.6667, 0.3791], ["Si", 0.3333, 0.1667, 0.3791], ["Si", 0.5, 0.5, 0.3791], ["Si", 0.6667, 0.8333, 0.3791], ["Si", 0.5, 1.0, 0.3791], ["Si", 0.6667, 0.3333, 0.3791], ["Si", 0.8333, 0.6667, 0.3791], ["Si", 0.8333, 0.1667, 0.3791], ["C", 0.1667, 0.6667, 0.3653], ["C", 0.3333, 0.0, 0.3653], ["C", 0.1667, 0.1667, 0.3653], ["C", 0.3333, 0.5, 0.3653], ["C", 0.5, 0.8333, 0.3653], ["C", 0.5, 0.3333, 0.3653], ["C", 0.6667, 0.6667, 0.3653], ["C", 0.8333, 0.0, 0.3653], ["C", 0.6667, 0.1667, 0.3653], ["C", 0.8333, 0.5, 0.3653], ["C", 0.0, 0.8333, 0.3653], ["C", 0.0, 0.3333, 0.3653], ["H", 0.1667, 0.6667, 0.3419], ["H", 0.3333, 0.0, 0.3419], ["H", 0.1667, 0.1667, 0.3419], ["H", 0.3333, 0.5, 0.3419], ["H", 0.5, 0.8333, 0.3419], ["H", 0.5, 0.3333, 0.3419], ["H", 0.6667, 0.6667, 0.3419], ["H", 0.8333, 0.0, 0.3419], ["H", 0.6667, 0.1667, 0.3419], ["H", 0.8333, 0.5, 0.3419], ["H", 0.0, 0.8333, 0.3419], ["H", 0.0, 0.3333, 0.3419], ["Si", 0.0029, 0.5054, 0.9976], ["Si", 0.1689, 0.8321, 1.0], ["Si", 0.0071, 0.0001, 0.0017], ["Si", 0.1674, 0.3315, 0.9995], ["Si", 0.3298, 0.6631, 0.9994], ["Si", 0.3347, 0.1658, 0.0016], ["Si", 0.4999, 0.4991, 0.0017], ["Si", 0.664, 0.831, 0.0004], ["Si", 0.5, 0.0001, 0.0011], ["Si", 0.6679, 0.3293, 0.9988], ["Si", 0.8288, 0.6711, 0.9966], ["Si", 0.8375, 0.1641, 0.0006], ["C", 0.1672, 0.6668, 0.0136], ["C", 0.3326, 0.9983, 0.0146], ["C", 0.1693, 0.1689, 0.0149], ["C", 0.3319, 0.4985, 0.0138], ["C", 0.4973, 0.8311, 0.0133], ["C", 0.5028, 0.3326, 0.0136], ["C", 0.6658, 0.6662, 0.0141], ["C", 0.8356, 0.9968, 0.0137], ["C", 0.6704, 0.1655, 0.0138], ["C", 0.8331, 0.5024, 0.0105], ["C", 0.0003, 0.8299, 0.0129], ["C", 0.0019, 0.3365, 0.0124], ["Si", 0.1667, 0.6668, 0.0549], ["Si", 0.3327, 0.9991, 0.0554], ["Si", 0.1673, 0.1676, 0.0556], ["Si", 0.3325, 0.4996, 0.0551], ["Si", 0.499, 0.8324, 0.0549], ["Si", 0.5008, 0.3331, 0.055], ["Si", 0.667, 0.6666, 0.055], ["Si", 0.8335, 0.9991, 0.0551], ["Si", 0.6676, 0.1667, 0.055], ["Si", 0.8333, 0.5008, 0.0537], ["Si", 0.9996, 0.8319, 0.0547], ["Si", 0.0005, 0.3346, 0.0545], ["C", 0.1667, 0.5, 0.0687], ["C", 0.3333, 0.8333, 0.0687], ["C", 0.1667, 1.0, 0.0687], ["C", 0.3333, 0.3333, 0.0687], ["C", 0.5, 0.6667, 0.0687], ["C", 0.5, 0.1667, 0.0687], ["C", 0.6667, 0.5, 0.0687], ["C", 0.8333, 0.8333, 0.0687], ["C", 0.6667, 1.0, 0.0687], ["C", 0.8333, 0.3333, 0.0687], ["C", 0.0, 0.6667, 0.0687], ["C", 0.0, 0.1667, 0.0687], ["Si", 0.1667, 0.5, 0.1101], ["Si", 0.3333, 0.8333, 0.1101], ["Si", 0.1667, 1.0, 0.1101], ["Si", 0.3333, 0.3333, 0.1101], ["Si", 0.5, 0.6667, 0.1101], ["Si", 0.5, 0.1667, 0.1101], ["Si", 0.6667, 0.5, 0.1101], ["Si", 0.8333, 0.8333, 0.1101], ["Si", 0.6667, 1.0, 0.1101], ["Si", 0.8333, 0.3333, 0.1101], ["Si", 0.0, 0.6667, 0.1101], ["Si", 0.0, 0.1667, 0.1101], ["C", 0.1667, 0.6667, 0.1239], ["C", 0.3333, 0.0, 0.1239], ["C", 0.1667, 0.1667, 0.1239], ["C", 0.3333, 0.5, 0.1239], ["C", 0.5, 0.8333, 0.1239], ["C", 0.5, 0.3333, 0.1239], ["C", 0.6667, 0.6667, 0.1239], ["C", 0.8333, 0.0, 0.1239], ["C", 0.6667, 0.1667, 0.1239], ["C", 0.8333, 0.5, 0.1239], ["C", 0.0, 0.8333, 0.1239], ["C", 0.0, 0.3333, 0.1239], ["Si", 0.1667, 0.6667, 0.1652], ["Si", 0.3333, 0.0, 0.1652], ["Si", 0.1667, 0.1667, 0.1652], ["Si", 0.3333, 0.5, 0.1652], ["Si", 0.5, 0.8333, 0.1652], ["Si", 0.5, 0.3333, 0.1652], ["Si", 0.6667, 0.6667, 0.1652], ["Si", 0.8333, 0.0, 0.1652], ["Si", 0.6667, 0.1667, 0.1652], ["Si", 0.8333, 0.5, 0.1652], ["Si", 0.0, 0.8333, 0.1652], ["Si", 0.0, 0.3333, 0.1652], ["C", 1.0, 0.5, 0.1789], ["C", 0.1667, 0.8333, 0.1789], ["C", 0.0, 0.0, 0.1789], ["C", 0.1667, 0.3333, 0.1789], ["C", 0.3333, 0.6667, 0.1789], ["C", 0.3333, 0.1667, 0.1789], ["C", 0.5, 0.5, 0.1789], ["C", 0.6667, 0.8333, 0.1789], ["C", 0.5, 1.0, 0.1789], ["C", 0.6667, 0.3333, 0.1789], ["C", 0.8333, 0.6667, 0.1789], ["C", 0.8333, 0.1667, 0.1789], ["Si", 1.0, 0.5, 0.2203], ["Si", 0.1667, 0.8333, 0.2203], ["Si", 0.0, 0.0, 0.2203], ["Si", 0.1667, 0.3333, 0.2203], ["Si", 0.3333, 0.6667, 0.2203], ["Si", 0.3333, 0.1667, 0.2203], ["Si", 0.5, 0.5, 0.2203], ["Si", 0.6667, 0.8333, 0.2203], ["Si", 0.5, 1.0, 0.2203], ["Si", 0.6667, 0.3333, 0.2203], ["Si", 0.8333, 0.6667, 0.2203], ["Si", 0.8333, 0.1667, 0.2203], ["C", 0.1667, 0.6667, 0.2341], ["C", 0.3333, 0.0, 0.2341], ["C", 0.1667, 0.1667, 0.2341], ["C", 0.3333, 0.5, 0.2341], ["C", 0.5, 0.8333, 0.2341], ["C", 0.5, 0.3333, 0.2341], ["C", 0.6667, 0.6667, 0.2341], ["C", 0.8333, 0.0, 0.2341], ["C", 0.6667, 0.1667, 0.2341], ["C", 0.8333, 0.5, 0.2341], ["C", 0.0, 0.8333, 0.2341], ["C", 0.0, 0.3333, 0.2341], ["H", 0.1667, 0.6667, 0.2575], ["H", 0.3333, 0.0, 0.2575], ["H", 0.1667, 0.1667, 0.2575], ["H", 0.3333, 0.5, 0.2575], ["H", 0.5, 0.8333, 0.2575], ["H", 0.5, 0.3333, 0.2575], ["H", 0.6667, 0.6667, 0.2575], ["H", 0.8333, 0.0, 0.2575], ["H", 0.6667, 0.1667, 0.2575], ["H", 0.8333, 0.5, 0.2575], ["H", 0.0, 0.8333, 0.2575], ["H", 0.0, 0.3333, 0.2575], ["O", 0.8271, 0.0371, 0.7877], ["O", 0.1199, 0.376, 0.6926], ["Ta", 0.3528, 0.4908, 0.9374], ["Ta", 0.7476, 0.573, 0.7154], ["O", 0.3673, 0.5919, 0.7306], ["Ta", 0.5575, 0.4146, 0.8859], ["O", 0.4885, 0.4986, 0.966], ["O", 0.1112, 0.8423, 0.9092], ["O", 0.0548, 0.9812, 0.7607], ["O", 0.6787, 0.5032, 0.8528], ["O", 0.248, 0.8974, 0.7163], ["Ta", 0.4724, 0.5706, 0.7677], ["O", 0.4722, 0.8617, 0.685], ["O", 0.7964, 0.1394, 0.6362], ["O", 0.8711, 0.9457, 0.9258], ["O", 0.5493, 0.0226, 0.8647], ["O", 0.5031, 0.9907, 0.635], ["O", 0.3786, 0.3717, 0.6881], ["O", 0.8323, 0.6939, 0.6341], ["Ta", 0.3624, 0.5799, 0.837], ["O", 0.1012, 0.0074, 0.8563], ["O", 0.5072, 0.2146, 0.7467], ["O", 0.676, 0.5858, 0.908], ["O", 0.9353, 0.7186, 0.7315], ["O", 0.8598, 0.1547, 0.9652], ["Ta", 0.2329, 0.3221, 0.7169], ["O", 0.3147, 0.6473, 0.6352], ["Ta", 0.0928, 0.9209, 0.7211], ["Ta", 0.6199, 0.9637, 0.7739], ["Zn", 0.4326, 0.2722, 0.7792], ["O", 0.7813, 0.9562, 0.6836], ["O", 0.3327, 0.1541, 0.9659], ["O", 0.6724, 0.8403, 0.6355], ["Ta", 0.5285, 0.8724, 0.8911], ["O", 0.1759, 0.8338, 0.9627], ["O", 0.6296, 0.3835, 0.6942], ["O", 0.6261, 0.3059, 0.9039], ["Ta", 0.1544, 0.4945, 0.6585], ["Ta", 0.0512, 0.4044, 0.882], ["O", 0.1986, 0.4991, 0.9162], ["O", 0.1722, 0.1273, 0.7125], ["O", 0.1726, 0.3543, 0.635], ["Zn", 0.9743, 0.5783, 0.76], ["O", 0.6839, 0.8432, 0.893], ["Ta", 0.1087, 0.8407, 0.8665], ["Ta", 0.1611, 0.6627, 0.9319], ["O", 0.4081, 0.2113, 0.8648], ["O", 0.6501, 0.3422, 0.6357], ["Ta", 0.8188, 0.4712, 0.8338], ["O", 0.1705, 0.8352, 0.6356], ["Ta", 0.4797, 0.0981, 0.8351], ["O", 0.6006, 0.7765, 0.7761], ["O", 0.6548, 0.8234, 0.965], ["O", 0.0578, 0.2484, 0.7479], ["Ta", 0.845, 0.8455, 0.6596], ["Ta", 0.6502, 0.0026, 0.6653], ["Ta", 0.2383, 0.2102, 0.846], ["O", 0.1466, 0.1318, 0.9175], ["Zn", 0.3166, 0.8361, 0.6578], ["O", 0.1935, 0.5462, 0.8542], ["Ta", 0.982, 0.1363, 0.9369], ["O", 0.4937, 0.6712, 0.9225], ["O", 0.1292, 0.281, 0.8662], ["O", 0.5221, 0.9992, 0.8039], ["O", 0.8775, 0.5159, 0.7962], ["O", 0.3461, 0.1461, 0.8133], ["O", 0.4723, 0.8889, 0.7456], ["O", 0.981, 0.9926, 0.6342], ["O", 0.3392, 0.3607, 0.753], ["O", 0.3587, 0.1941, 0.6371], ["O", 0.1658, 0.6598, 0.7486], ["Ta", 0.6645, 0.2438, 0.726], ["O", 0.3752, 0.0678, 0.9181], ["O", 0.8178, 0.4366, 0.733], ["O", 0.146, 0.215, 0.8096], ["O", 0.0041, 0.4893, 0.6365], ["O", 0.3374, 0.7887, 0.9105], ["O", 0.905, 0.3804, 0.8556], ["O", 0.7262, 0.6716, 0.685], ["O", 0.1703, 0.3235, 0.9626], ["O", 0.634, 0.0427, 0.9173], ["O", 0.3071, 0.6406, 0.9634], ["O", 0.7211, 0.137, 0.7498], ["O", 0.2033, 0.6514, 0.6862], ["Ta", 0.3148, 0.7384, 0.7226], ["Ta", 0.7076, 0.752, 0.9313], ["O", 0.9494, 0.2454, 0.9085], ["O", 0.0029, 0.8819, 0.6849], ["O", 0.3978, 0.4339, 0.8512], ["O", 0.6257, 0.5804, 0.7412], ["Ta", 0.1992, 0.0133, 0.9377], ["Ta", 0.0206, 0.1211, 0.7773], ["Ta", 0.5025, 0.3552, 0.6584], ["O", 0.2812, 0.9011, 0.8492], ["O", 0.6615, 0.3055, 0.9633], ["O", 0.5072, 0.4988, 0.6346], ["O", 0.483, 0.7538, 0.8539], ["O", 0.0236, 0.5347, 0.9619], ["Ta", 0.5637, 0.1516, 0.9346], ["O", 0.498, 0.0114, 0.9659], ["O", 0.6614, 0.1501, 0.6902], ["O", 0.8133, 0.695, 0.9613], ["O", 0.9676, 0.6748, 0.8482], ["O", 0.5237, 0.4745, 0.7939], ["O", 0.3381, 0.5818, 0.7967], ["O", 0.6495, 0.2727, 0.8276], ["O", 0.032, 0.5682, 0.9006], ["O", 0.392, 0.3875, 0.9098], ["O", 0.0434, 0.0157, 0.9664]]}, "definitions": "The barrier for holes is the channel's valence edge less the insulator's, and that for electrons is the insulator's conduction edge less the channel's. By our own rule, the glass's valence edge passes over one filled level for every 20 anions, which in oxides usually puts it 0.2 to 0.7 eV under the highest, and with nitrogen can put it further. Its conduction edge passes over up to as many empty levels that are spread over fewer than ten atoms.", "run_times": ["r²SCAN and HSE06 on the channel's crystal (8 atoms): 8 s on 16 vCPUs (Intel Xeon).", "melt, quench and vibrations of the glass with PET-MAD, 6 runs (97 atoms): 1,126 to 2,137 s each on 4 vCPUs (AMD EPYC, Intel Xeon).", "r²SCAN relaxation of the glass in the DFT code, 6 runs (97 atoms): 200 to 840 s each on 16 vCPUs (Intel Xeon).", "levels of the glass in the DFT code, once with HSE06 and twice with dielectric-dependent PBE0, 6 runs (97 atoms): 305 to 624 s each on 16 vCPUs (Intel Xeon).", "melt and quench of the insulator on the channel with PET-MAD, 10 runs (277 atoms): 1,338 to 4,144 s each on 16 vCPUs (AMD EPYC).", "r²SCAN relaxation of the stack in the DFT code, 10 runs (373 atoms): 227 to 545 s each on 16 vCPUs (Intel Xeon)."]}